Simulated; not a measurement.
{"film": "NbSi2", "face": "NbSi₂(10-12)", "precursor": "NbH3Cp2", "co_reactants": ["SiH3Cl"], "abbreviations": {"CpH": "cyclopentadiene, C5H6", "Cp": "cyclopentadienyl, C5H5"}, "about": "A calculated cycle of thermal atomic layer deposition (ALD), in growth on one face of the film itself, so it says nothing of nucleation on another material. Its values are calculated, and use a measurement only where they say so. The precursor and the process may never have been tried, and volatility wasn't calculated. * marks an adsorbed species, (g) a gas and (s) a solid. Formulas show which atoms are joined, and no multiple bonds.", "caveat": "In rev-vdW-DF2's tests of this slab with Cl, CO and an adatom, a finer k-mesh than the energies' moved an energy of adsorption by up to 0.006 eV (0.5%), a wider cell (where the site was the same) by 0.01 eV (1.0%), and more held layers by 0.03 eV (2.5%), where the percentages are of those energies' mean size.", "series": ["Thermal ALD on NbSi₂(10-12) with SiH3Cl, in which the metal's precursor changes", "Thermal ALD on NbSi₂(10-12) from NbH3Cp2, in which the co-reactant changes", "Thermal ALD from NbH3Cp2 and SiH3Cl, in which the film or its face changes"], "conditions": "NbH3Cp2 at 10 Pa for 2 s, then SiH3Cl at 100 Pa for 10 s, each followed by 5 s in vacuum.", "method": {"slab": "The slab was cut from the crystal at rev-vdW-DF2's lattice (a = 4.810, c = 6.607 Å), and is 7.6 Å thick, with its lowest 52% of atoms held and Si outermost. In rev-vdW-DF2 it had the lowest surface energy, by only 1 to 3%, of 24 endings of 6 low-index faces that aren't polar, each in its smallest cell, at chemical potentials midway between those of the film's equilibria with its two neighbouring solids.", "dft": "Plane-wave PAW DFT in our DFT code. Each adsorbed fragment and each step was calculated alone on a slab about 11 to 14 Å wide. Learned potentials proposed poses and paths, and rev-vdW-DF2 gave the structures and the adsorbates' harmonic vibrations. r²SCAN+rVV10, optB88-vdW and RPBE are single points on those. optB88-vdW is close kin to rev-vdW-DF2, so their agreement shows little. RPBE has no dispersion, and can leave a molecule unbound on those structures, which acts as a false barrier to its landing, so its kinetics means little for bulky precursors.", "network": "The steps were listed by rule: the loss of each ligand, the scissions of small fragments, chosen transfers of H and of ligands, and the ways to volatile products. A step outside that list may be faster. A metal complex or silane that any of our cycles doses is taken only in the pose in which it lands, even where a step makes it on the face. Some have a form that is lower by 0.2 to about 2 eV, so such a step can be far too slow. A larger ligand breaks down only by the one or two routes that a rough search with the learned potential PET-MAD found easiest, and takes H in one order. That choice matters: for one Ru precursor, adding other cycles' carbon fragments cut the growth 7 to 600 times, and the precursor's own deposition thousands of times.", "rates": "Harmonic transition-state theory, on the adsorbates' own modes less a saddle's lowest, with those under 50 cm⁻¹ raised to that, and ideal gases with their full entropy. There's no tunnelling, and equivalent paths count once. Diffusion and a molecule's landing in its adsorbed state are assumed to have no barrier. An atom joins or leaves a solid, with no barrier, as a bare adatom. On a flat face a lone one usually lies well above the solid, so the last ligand may leave more easily at a real step or island. A metal atom can also do so with one of the face's O, as at a kink, and in a further run with one halogen. Either can give etching, which may or may not be real. Where DFT's layers of a compound film's own elements, or of Al or Zn, gather into islands, atoms also pass straight between those and the solids, which can speed etching as well as growth, though a step's values are a lone adatom's. Other atoms first have to leave theirs.", "simulation": "Our own mean-field rate equations, with 15 sites a nm² and nothing fitted to measurements, ran from the clean face for up to 100 cycles. Residues can go on building up for thousands, so even a growth that isn't marked as still changing may later fall, or stop. By-products never return, one with a metal, Si or B but no C or H leaves no faster than its vapour pressure in that functional allows (where it isn't also a reactant, and the calculated solids and 100 Pa of O2 can make it up; RPBE's is often many powers of ten above the others', and can give false etching), and the face keeps its structure. In a cycle, residues stay on top and block the face, and a solid that their chemical potentials favour is only noted. The precursor was also run by itself, on the steps that all its cycles on this face share, and once more with its metal's carbides, nitrides, oxides and phosphides free to grow and one atomic layer of the film within reach. Any carbon of its own can also become graphite, with no barrier, in a third such run, and in no other. In those three its own O, and its N except on a nitride, are crowded as its other fragments are. No other solid has a surface of its own, so the model can miss the growth of an oxide that ends a real window. The cycles ended sooner only where they repeated exactly, or were very slow to integrate. Any others are marked as still changing if their deposit varied by over 5% plus 0.005 atoms a nm² in the last 30, unless they swing. A swing's mean can depend on the time steps. The metal and each calculated compound of the film's two elements can grow, with no barrier to nucleation or to mixing, though a bare metal atom reaches a compound only through its pure solid, and one atomic layer of the earlier film can react in each cycle, or in the whole of a reactant's run by itself. Many windows rest on that depth. Si or B that nothing takes up stays adsorbed, so its dose limits itself by assumption. Bare foreign adatoms that are under 1e-20 a site name no solid, unless the face also holds islands of them, or bare carbon chains.", "crowding": "A fragment's binding weakens as in DFT's layers of it, or of one with the same two or more atoms other than H, and steeply beyond the densest, which a small cell can make too sharp for a large ligand. Any other, and NH3, is raised by the layer's spreading pressure times its van der Waals footprint, and if it's volatile by at most its binding. Any attraction in DFT's layers is left out, unless single atoms gather into islands. A gas with a calculated vapour pressure counts as volatile above 1e-4 Pa, a sharp switch that can itself start or stop the growth. Only this cycle's own layers lend their curves, so another cycle on this face may crowd the same fragment differently. A molecule that may lie on top of the layer takes almost no room, so one that evaporates slowly can pile up past a layer. A metal complex's saddle is raised as its reactants are, and any other by the mean of its two sides. There are no hydrogen bonds between unlike species, so NH3 and H2O are hindered too much. In 5678 of our rev-vdW-DF2 calculations of a fragment or a saddle in a layer of another, made after this rule was chosen, the mean rise was 0.52 eV, and 0.80 eV by this rule, whose mean error was 0.50 eV (77% of the rises' mean size). 40% of those layers were of O, CO, Cl or F, and 75% on pure metals. A full layer can jam, since a step's products need their whole size in it, which can give a false lack of growth. Growth can be very sensitive to those sizes: making one residue 7% smaller cut one cycle's a hundredfold, and giving fragments that differ only in H their own sizes, in place of one, moved some onsets by over 200 K, in several functionals alike. The model also assumes that H crowds only H, that bare metal atoms crowd only each other, that a co-reactant's own O, N, halogen, Si, B, Al or Zn species crowd only each other (but for O beside a halide or oxide precursor), and that all the rest crowd each other. In DFT's layers those groups do crowd each other. The assumption stands in for a real layer's defects and for reactions on top of it, so the groups' amounts can add up to more than a real face holds. One further run has a single group. Where a layer was calculated in two cells, and its lone fragment binds more strongly in the wider one than in the narrower, that gain is left out, as is any smaller repulsion."}, "checks_against_measurements": ["This model missed our pass mark against published processes (70% of each outcome right, and temperatures within 50 K, better than guessing their median and 75% in order). So did an earlier version, whose cases guided its changes. It ran at its own doses, on flat faces, and is fitted to no case, but wasn't built blind to any. Growth counted, self-limited or not, at any temperature that the paper tried, unless one foreign solid stayed favoured. The figures are rev-vdW-DF2's. Its new cases are too few for a pass. Of 6 processes that grew the metal, it grew it in 3, but all of those are just old cases with one more dose. In 6 that grew an oxide or a nitride, it grew no metal, but nothing else either. For 7 precursors, its temperatures of decomposition were a mean 219 K from the published ones (42% of the absolute temperature; +162 K with its sign), or 120 K (23%; +40 K) if their carbon can become graphite, against 85 K for guessing their median. Many of the published ones are only upper bounds, and one is disputed. On the old cases, which are no test of the changes, it grew the metal in 19 of the 24 that did (RPBE in 4, and rev-vdW-DF2 in 2 if every adsorbate crowds every other), and wrongly in 3 of the 11 that didn't. It was off by 78 K (16%; +58 K) in 18 lowest reported temperatures of growth, against 47 K for guessing, and by 267 K (50%; +255 K) in 8 of decomposition, or 126 K (24%; +37 K) with graphite, against 86 K. Temperatures outside 50 to 650 °C count as those ends, and without graphite 9 of the 15 precursors didn't decompose below 650 °C. Most of the processes that grew the metal burn the ligands of Ru, Rh or Ir, and none confirms the model's growth from a chloride, or of a silicide or an aluminide.", "Against the tabulated enthalpies of 26 whole reactions of 12 precursors (halides, carbonyls and RuO₄), for each molecule of precursor, the mean absolute error was 1.57 eV (47% of the mean size) in rev-vdW-DF2, 1.59 (47%) in r²SCAN+rVV10, 1.94 (57%) in optB88-vdW and 1.76 (52%) in RPBE. Every one was too far uphill in every method, so the methods' spread doesn't show this error. VASP repeated three of them in all but RPBE, and was a further 0.05 to 0.36 eV uphill (2% to 13% of the error). In rev-vdW-DF2, 93 differences between them of over 0.3 eV (5.1 on average) were 15% off, and 95% had the right sign. So rev-vdW-DF2 missed our pass mark (0.5 eV and 15%). For 3 that burn two precursors' ligands, the mean absolute error was 5.53 eV (8.9% of the mean size) in rev-vdW-DF2, 4.46 (7.1%) in r²SCAN+rVV10, 5.67 (9.1%) in optB88-vdW and 4.88 (7.8%) in RPBE. So rev-vdW-DF2 missed our pass mark (the same).", "Against 15 barriers of small molecules on Ru, Rh, Ir and NiAl, derived from measurements (three are those of functionals that match molecular beams, one of them RPBE), the mean absolute error was 0.41 eV (46% of the mean size) in rev-vdW-DF2, 0.50 (55%) in r²SCAN+rVV10, 0.35 (39%) in optB88-vdW and 0.16 (18%) in RPBE. On average rev-vdW-DF2 put the 7 from the gas 0.56 eV (77%) too low, the 5 splittings on the surface 0.29 eV (31%) too low and the 3 recombinations 0.28 eV (22%) too high. In rev-vdW-DF2, 29 differences between them of over 0.2 eV (0.87 on average) were 58% off, and 86% had the right sign. So rev-vdW-DF2 missed our pass mark (0.2 eV and 25%, with differences under 50% off and 85% right in sign). RPBE met it. Trends between faces are barely tested. No measured case had a halogen, a precursor or a large ligand, or was on Mo or a silicide.", "Against 9 binding energies of H, O and small molecules on Ru, Rh and Ir, derived from measurements, the mean absolute error was 0.33 eV (29% of the mean size) in rev-vdW-DF2, 0.49 (43%) in r²SCAN+rVV10, 0.33 (29%) in optB88-vdW and 0.29 (25%) in RPBE. In rev-vdW-DF2, all of them were too strong. RPBE's error is mostly that of NH₃ and two alkanes, which it binds too weakly or not at all. In rev-vdW-DF2, 7 differences between them of over 0.2 eV (0.61 on average) were 25% off, and 100% had the right sign. So rev-vdW-DF2 missed our pass mark (0.2 eV and 25%, with differences under 50% off and 85% right in sign). Trends between faces are barely tested. No measured case had a halogen, a precursor or a large ligand, or was on Mo or a compound."], "this_network": {"fragments": 93, "steps": {"with a saddle": 121, "with no saddle on their lowest proposed path": 2, "with an estimated top": 6, "dropped, since a fragment of theirs falls apart by itself": 1}, "layers": 14}, "how_steps_are_given": "Each functional's list is the reaction energy and the barrier (electronic, in eV), and log10 of the rate constant per second at 200, 300 and 400 °C. All are for the bare face, and count from reactants that lie apart, so crowding changes them. A rate is the constant times each reactant's coverage, and a landing's is for one site at its dose's pressure. The bonds and the prefactor are rev-vdW-DF2's, and the prefactor goes with the electronic barrier at 300 °C. The lists of fastest steps rank only scissions, chosen transfers and desorption, and not additions or most other reverse steps, which may be faster.", "cycle": {"simulation": "rev-vdW-DF2's at 400 °C", "outcome": "no growth of NbSi2, with solid SiC favoured", "route": "A closed route for one unit of film, which doesn't run at any useful rate. It's pieced together from the commonest steps in any of that simulation's cycles, with a preference for taking up a co-reactant and for ordinary by-products.", "net": {"reaction": "NbH3Cp2(g) + 4 SiH3Cl(g) → NbSi2(s) + 2 CpH(g) + 2 SiH2Cl2(g) + 9/2 H2(g)", "electronic energy, and free energy at 200, 300 and 400 °C with each gas at 1 bar, in eV": {"rev-vdW-DF2": [-0.99, -3.03, -3.44, -3.85], "r²SCAN+rVV10": [-0.72, -2.76, -3.17, -3.58], "optB88-vdW": [-0.59, -2.62, -3.04, -3.45], "RPBE": [-0.94, -2.98, -3.39, -3.8]}, "agreement": "The functionals agree on the sign at 300 °C, where they differ by up to 0.40 eV, or 12% of its mean size.", "by_other_methods": {"about": "Enthalpy at 298 K, partly from measurement. The gases and the solid's free atoms are in each method, in Gaussians, with rev-vdW-DF2's vibrations. The atoms condense by their elements' measured enthalpies of sublimation (CRC Handbook, 2000), and a compound forms from its elements in rev-vdW-DF2. It has no spin–orbit coupling, whose lowering of a heavy atom would put deposition further downhill. No rate or simulation uses it. Against the tabulated enthalpies of 12 reductions of gaseous halides and oxides by H₂, the mean absolute error was 0.46 eV (20% of the mean size) in ωB97M-V, 0.55 (23%) in ωB97M(2) and 0.35 (15%) in CCSD(T). So ωB97M-V missed our pass mark (0.5 eV and 15%). On the 26 reactions by which the slabs' methods were checked, the mean absolute error was 0.72 eV (21% of the mean size) in ωB97M-V, 0.85 (25%) in ωB97M(2) and 0.32 (9.4%) in CCSD(T). On the 3 that burn ligands, the mean absolute error was 1.68 eV (2.7% of the mean size) in ωB97M-V, 1.68 (2.7%) in ωB97M(2) and 0.32 (2.1%) in CCSD(T) (on the 1 that gave a value). No scored case had Rh or Ir.", "enthalpy_at_25_°C_eV": {"CCSD(T)": -1.19, "ωB97M-V": -1.33, "ωB97M(2)": -0.93}}}, "doses": [{"dose": "NbH3Cp2", "sum": "NbH3Cp2(g) + 2 Si* → NbSi2(s) + 2 CpH(g) + 1/2 H2(g)", "steps": [{"step": "NbH3Cp2(g) → NbH3Cp2*", "rev-vdW-DF2": [-1.51, 0.0, 3.7, 3.7, 3.7], "r²SCAN+rVV10": [-1.64, 0.0, 3.7, 3.7, 3.7], "optB88-vdW": [-1.54, 0.0, 3.7, 3.7, 3.7], "RPBE": [-0.16, 0.0, 0.2, 0.1, 0.1]}, {"step": "NbH3Cp2* → NbH3(Cp)* + (Cp)*", "rev-vdW-DF2": [-1.43, 0.37, 8.8, 9.3, 9.7], "r²SCAN+rVV10": [-1.52, 0.46, 7.9, 8.6, 9.1], "optB88-vdW": [-1.28, 0.44, 8.1, 8.8, 9.3], "RPBE": [-1.0, 0.71, 5.1, 6.3, 7.2], "bonds_at_the_saddle": "Nb–C 2.73 Å", "log10_prefactor": 12.6}, {"step": "NbH3(Cp)* → NbH2(Cp)* + H*", "rev-vdW-DF2": [-0.58, 0.31, 10.4, 10.9, 11.3], "r²SCAN+rVV10": [-0.65, 0.33, 10.1, 10.7, 11.1], "optB88-vdW": [-0.59, 0.31, 10.4, 10.9, 11.3], "RPBE": [-0.6, 0.29, 10.5, 11.0, 11.4], "bonds_at_the_saddle": "Nb–H 2.59 Å", "log10_prefactor": 13.6}, {"step": "NbH2(Cp)* → NbH(Cp)* + H*", "rev-vdW-DF2": [-0.22, 0.25, 10.7, 11.2, 11.5], "r²SCAN+rVV10": [-0.32, 0.14, 12.0, 12.2, 12.4], "optB88-vdW": [-0.18, 0.28, 10.4, 10.9, 11.3], "RPBE": [-0.41, 0.07, 12.7, 12.8, 12.8], "bonds_at_the_saddle": "Nb–H 2.45 Å", "log10_prefactor": 13.4}, {"step": "NbH(Cp)* → Nb(Cp)* + H*", "rev-vdW-DF2": [-0.06, 0.54, 8.1, 9.1, 9.7], "r²SCAN+rVV10": [-0.1, 0.59, 7.6, 8.6, 9.3], "optB88-vdW": [-0.03, 0.56, 7.9, 8.8, 9.5], "RPBE": [-0.1, 0.51, 8.4, 9.3, 9.9], "bonds_at_the_saddle": "Nb–H 2.56 Å", "log10_prefactor": 13.8}, {"step": "Nb(Cp)* → Nb(cyclo[CCHCHCHCH])* + H*", "rev-vdW-DF2": [0.16, 1.55, -2.4, 0.1, 2.0], "r²SCAN+rVV10": [0.12, 1.67, -3.8, -1.0, 1.0], "optB88-vdW": [0.2, 1.66, -3.7, -0.9, 1.1], "RPBE": [0.36, 1.77, -4.8, -1.8, 0.3], "bonds_at_the_saddle": "C–H 1.71 Å", "log10_prefactor": 13.8}, {"step": "Nb(cyclo[CCHCHCHCH])* → Nb* + cyclo[CCHCHCHCH]*", "note": "Its top is the highest of several saddles.", "rev-vdW-DF2": [1.46, 2.76, -15.9, -10.8, -7.2], "r²SCAN+rVV10": [1.2, 2.89, -17.2, -11.9, -8.2], "optB88-vdW": [1.45, 2.73, -15.5, -10.5, -7.0], "RPBE": [1.72, 2.91, -17.4, -12.1, -8.3], "bonds_at_the_saddle": "Nb–C 3.70 Å", "log10_prefactor": 13.5}, {"step": "cyclo[CCHCHCHCH]* + H* → (Cp)*", "rev-vdW-DF2": [0.51, 1.48, -0.8, 1.9, 3.8], "r²SCAN+rVV10": [0.63, 1.65, -2.6, 0.4, 2.6], "optB88-vdW": [0.46, 1.45, -0.5, 2.2, 4.0], "RPBE": [0.25, 1.1, 3.2, 5.2, 6.6], "bonds_at_the_saddle": "C–H 1.53 Å", "log10_prefactor": 14.9}, {"step": "(Cp)* + H* → CpH*", "times": "2", "rev-vdW-DF2": [-0.03, 0.97, 2.8, 4.6, 5.8], "r²SCAN+rVV10": [-0.02, 0.99, 2.6, 4.4, 5.7], "optB88-vdW": [-0.03, 0.98, 2.6, 4.4, 5.7], "RPBE": [0.03, 0.9, 3.5, 5.2, 6.3], "bonds_at_the_saddle": "C–H 1.43 Å", "log10_prefactor": 13.1}, {"step": "CpH* → CpH(g)", "times": "2", "rev-vdW-DF2": [1.39, 1.39, 4.2, 6.6, 8.3], "r²SCAN+rVV10": [1.61, 1.61, 1.9, 4.7, 6.7], "optB88-vdW": [1.34, 1.34, 4.7, 7.1, 8.7], "RPBE": [0.25, 0.25, 13.0, 13.1, 13.1], "log10_prefactor": 18.9}, {"step": "2 H* → H2*", "times": "1/2", "note": "Its top is the highest of several saddles.", "rev-vdW-DF2": [0.68, 1.35, -0.7, 1.9, 3.7], "r²SCAN+rVV10": [0.78, 1.51, -2.5, 0.4, 2.5], "optB88-vdW": [0.68, 1.31, -0.3, 2.2, 4.0], "RPBE": [0.61, 1.27, 0.1, 2.6, 4.3], "bonds_at_the_saddle": "H–H 0.77 Å", "log10_prefactor": 13.7}, {"step": "H2* → H2(g)", "times": "1/2", "rev-vdW-DF2": [0.23, 0.23, 13.0, 13.1, 13.1], "r²SCAN+rVV10": [0.3, 0.3, 12.4, 12.8, 13.1], "optB88-vdW": [0.16, 0.16, 13.0, 13.1, 13.1], "RPBE": [0.02, 0.02, 13.0, 13.1, 13.1], "log10_prefactor": 15.1}, {"step": "Nb* → Nb(s)", "reaction_energy_eV": {"rev-vdW-DF2": -0.3, "r²SCAN+rVV10": 0.05, "optB88-vdW": -0.34, "RPBE": -0.16}}, {"step": "1/2 Nb(s) + Si* → 1/2 NbSi2(s)", "times": "2", "reaction_energy_eV": {"rev-vdW-DF2": -0.68, "r²SCAN+rVV10": -0.78, "optB88-vdW": -0.56, "RPBE": -0.66}}]}, {"dose": "SiH3Cl", "sum": "4 SiH3Cl(g) → 2 SiH2Cl2(g) + 4 H2(g) + 2 Si*", "steps": [{"step": "SiH3Cl(g) → SiH3Cl*", "times": "4", "rev-vdW-DF2": [-1.0, 0.0, 5.0, 5.0, 4.9], "r²SCAN+rVV10": [-1.03, 0.0, 5.0, 5.0, 4.9], "optB88-vdW": [-0.84, 0.0, 5.0, 5.0, 4.9], "RPBE": [-0.22, 0.0, 3.4, 3.1, 2.9]}, {"step": "SiH3Cl* → SiH2Cl* + H*", "times": "4", "rev-vdW-DF2": [-0.48, 0.02, 13.0, 13.1, 13.1], "r²SCAN+rVV10": [-0.57, 0.03, 13.0, 13.1, 13.1], "optB88-vdW": [-0.39, 0.03, 13.0, 13.1, 13.1], "RPBE": [-0.44, 0.02, 13.0, 13.1, 13.1], "bonds_at_the_saddle": "Si–H 1.93 Å", "log10_prefactor": 13.2}, {"step": "SiH2Cl* → SiHCl* + H*", "times": "4", "rev-vdW-DF2": [-0.38, 0.13, 12.3, 12.5, 12.7], "r²SCAN+rVV10": [-0.41, 0.16, 12.1, 12.3, 12.5], "optB88-vdW": [-0.38, 0.16, 12.1, 12.3, 12.5], "RPBE": [-0.46, 0.05, 13.0, 13.1, 13.1], "bonds_at_the_saddle": "Si–H 2.02 Å", "log10_prefactor": 13.7}, {"step": "SiHCl* → SiCl* + H*", "times": "4", "rev-vdW-DF2": [-0.41, 0.05, 12.8, 12.9, 12.9], "r²SCAN+rVV10": [-0.5, 0.04, 12.9, 13.0, 13.0], "optB88-vdW": [-0.42, 0.06, 12.8, 12.8, 12.9], "RPBE": [-0.32, 0.14, 11.9, 12.1, 12.3], "bonds_at_the_saddle": "Si–H 1.94 Å", "log10_prefactor": 13.3}, {"step": "SiCl* → Cl* + Si*", "times": "2", "rev-vdW-DF2": [-0.1, 0.69, 5.3, 6.6, 7.5], "r²SCAN+rVV10": [-0.1, 0.89, 3.1, 4.8, 5.9], "optB88-vdW": [-0.16, 0.71, 5.1, 6.4, 7.3], "RPBE": [0.0, 0.83, 3.8, 5.3, 6.4], "bonds_at_the_saddle": "Si–Cl 2.62 Å", "log10_prefactor": 12.6}, {"step": "SiCl* + Cl* → SiCl2*", "times": "2", "rev-vdW-DF2": [0.88, 1.09, 1.5, 3.5, 4.9], "r²SCAN+rVV10": [0.96, 1.26, -0.4, 2.0, 3.6], "optB88-vdW": [0.76, 1.07, 1.7, 3.7, 5.1], "RPBE": [0.69, 0.96, 2.9, 4.7, 5.9], "bonds_at_the_saddle": "Si–Cl 2.34 Å", "log10_prefactor": 13.1}, {"step": "SiCl2* + H* → SiHCl2*", "times": "2", "rev-vdW-DF2": [0.21, 0.49, 8.3, 9.2, 9.8], "r²SCAN+rVV10": [0.22, 0.63, 6.8, 7.9, 8.7], "optB88-vdW": [0.19, 0.6, 7.2, 8.2, 9.0], "RPBE": [0.26, 0.59, 7.3, 8.3, 9.1], "bonds_at_the_saddle": "Si–H 2.16 Å", "log10_prefactor": 13.5}, {"step": "SiHCl2* + H* → SiH2Cl2*", "times": "2", "rev-vdW-DF2": [0.41, 0.43, 8.6, 9.4, 10.0], "r²SCAN+rVV10": [0.52, 0.55, 7.4, 8.4, 9.2], "optB88-vdW": [0.5, 0.53, 7.6, 8.6, 9.3], "RPBE": [0.42, 0.46, 8.4, 9.3, 9.9], "bonds_at_the_saddle": "Si–H 1.95 Å", "log10_prefactor": 13.2}, {"step": "SiH2Cl2* → SiH2Cl2(g)", "times": "2", "rev-vdW-DF2": [0.94, 0.94, 7.1, 8.7, 9.9], "r²SCAN+rVV10": [0.94, 0.94, 7.1, 8.8, 9.9], "optB88-vdW": [0.79, 0.79, 8.7, 10.1, 11.0], "RPBE": [0.02, 0.02, 13.0, 13.1, 13.1], "log10_prefactor": 17.0}, {"step": "2 H* → H2*", "times": "4", "values": "as above"}, {"step": "H2* → H2(g)", "times": "4", "values": "as above"}]}]}, "competing_reactions": {"fastest_steps_of_each_reactant_and_ligand": {"NbH3Cp2*": [{"step": "NbH3Cp2* → NbH3(cyclo[CCHCHCHCH])(Cp)* + H*", "rev-vdW-DF2": [-0.82, 0.33, 11.1, 11.4, 11.6], "r²SCAN+rVV10": [-0.92, 0.46, 9.6, 10.1, 10.6], "optB88-vdW": [-0.66, 0.48, 9.4, 10.0, 10.4], "RPBE": [-0.31, 0.83, 5.7, 7.0, 7.8], "bonds_at_the_saddle": "C–H 1.44 Å", "log10_prefactor": 14.2}, {"step": "NbH3Cp2* → NbH2Cp2* + H*", "rev-vdW-DF2": [-1.08, 0.28, 10.2, 10.6, 10.8], "r²SCAN+rVV10": [-1.2, 0.25, 10.6, 10.9, 11.1], "optB88-vdW": [-1.03, 0.42, 8.8, 9.4, 9.9], "RPBE": [-0.94, 0.78, 4.9, 6.2, 7.2], "bonds_at_the_saddle": "Nb–H 2.72 Å", "log10_prefactor": 13.1}, {"step": "NbH3Cp2* → NbH3(Cp)* + (Cp)*", "values": "as above"}, {"step": "NbH3Cp2* → NbH3Cp2(g)", "rev-vdW-DF2": [1.51, 1.51, 2.1, 4.8, 6.6], "r²SCAN+rVV10": [1.64, 1.64, 0.6, 3.5, 5.6], "optB88-vdW": [1.54, 1.54, 1.7, 4.4, 6.3], "RPBE": [0.16, 0.16, 13.0, 13.1, 13.1], "log10_prefactor": 18.0}], "SiH3Cl*": [{"step": "SiH3Cl* → SiH2Cl* + H*", "values": "as above"}, {"step": "SiH3Cl* → SiH3* + Cl*", "rev-vdW-DF2": [-0.61, 0.22, 10.1, 10.5, 10.8], "r²SCAN+rVV10": [-0.7, 0.23, 10.0, 10.4, 10.7], "optB88-vdW": [-0.69, 0.28, 9.5, 10.0, 10.4], "RPBE": [-0.53, 0.24, 10.0, 10.4, 10.7], "bonds_at_the_saddle": "Si–Cl 2.53 Å", "log10_prefactor": 12.5}, {"step": "SiH3Cl* → SiH3Cl(g)", "rev-vdW-DF2": [1.0, 1.0, 6.2, 8.0, 9.2], "r²SCAN+rVV10": [1.03, 1.03, 5.9, 7.7, 9.0], "optB88-vdW": [0.84, 0.84, 7.9, 9.4, 10.4], "RPBE": [0.22, 0.22, 13.0, 13.1, 13.1], "log10_prefactor": 16.8}], "(Cp)*": [{"step": "(Cp)* → cyclo[CCHCHCHCH]* + H*", "rev-vdW-DF2": [-0.51, 0.97, 4.5, 6.1, 7.2], "r²SCAN+rVV10": [-0.63, 1.01, 4.1, 5.7, 6.9], "optB88-vdW": [-0.46, 0.99, 4.3, 5.9, 7.1], "RPBE": [-0.25, 0.86, 5.7, 7.1, 8.1], "bonds_at_the_saddle": "C–H 1.53 Å", "log10_prefactor": 14.6}, {"step": "(Cp)* → CHCHCHCHCH*", "rev-vdW-DF2": [-0.32, 1.23, 0.1, 2.3, 3.8], "r²SCAN+rVV10": [-0.26, 1.27, -0.3, 1.9, 3.5], "optB88-vdW": [-0.27, 1.32, -0.9, 1.5, 3.1], "RPBE": [0.07, 1.54, -3.2, -0.4, 1.5], "bonds_at_the_saddle": "C–C 2.03 Å", "log10_prefactor": 13.1}]}, "the_precursor_alone": {"about": "One dose and purge of the precursor on the clean face at 400 °C, in rev-vdW-DF2's simulation.", "gases_given_off_less_taken_up_per_nm2": {"H2(g)": 5.9, "NbH3Cp2(g)": -1.9, "C2H2(g)": 0.31, "CpH(g)": 0.015, "SiH4(g)": 0.0076}, "left_on_each_nm2": {"Nb(cyclo[CCHCHCHCH])*": 1.9, "Si*": 1.5, "CHCHCHCC*": 0.96, "CCC*": 0.66, "cyclo[CH(Si)CHCHCHCH]*": 0.27, "cyclo[CCCHCHCH]*": 0.085}, "one_of_its_routes": "NbH3Cp2(g) → Nb(cyclo[CCHCHCHCH])* + CHCHCHCC* + 3 H2(g)", "steps": [{"step": "NbH3Cp2(g) → NbH3Cp2*", "values": "as above"}, {"step": "NbH3Cp2* → NbH3(cyclo[CCHCHCHCH])(Cp)* + H*", "values": "as above"}, {"step": "NbH3(cyclo[CCHCHCHCH])(Cp)* → NbH3(Cp)* + cyclo[CCHCHCHCH]*", "rev-vdW-DF2": [-1.11, 1.2, 1.2, 3.5, 5.1], "r²SCAN+rVV10": [-1.24, 1.38, -0.6, 2.0, 3.8], "optB88-vdW": [-1.07, 1.13, 2.1, 4.2, 5.7], "RPBE": [-0.93, 0.94, 4.1, 5.9, 7.1], "bonds_at_the_saddle": "Nb–C 3.06 Å", "log10_prefactor": 14.1}, {"step": "NbH3(Cp)* → NbH2(Cp)* + H*", "values": "as above"}, {"step": "NbH2(Cp)* → NbH(Cp)* + H*", "values": "as above"}, {"step": "NbH(Cp)* → Nb(Cp)* + H*", "values": "as above"}, {"step": "Nb(Cp)* → Nb(cyclo[CCHCHCHCH])* + H*", "values": "as above"}, {"step": "cyclo[CCHCHCHCH]* → cyclo[CCCHCHCH]* + H*", "rev-vdW-DF2": [-0.41, 1.01, 4.5, 6.0, 7.1], "r²SCAN+rVV10": [-0.51, 1.19, 2.6, 4.5, 5.8], "optB88-vdW": [-0.38, 1.08, 3.8, 5.5, 6.6], "RPBE": [-0.28, 1.09, 3.7, 5.3, 6.6], "bonds_at_the_saddle": "C–H 1.56 Å", "log10_prefactor": 15.0}, {"step": "cyclo[CCCHCHCH]* → CHCHCHCC*", "rev-vdW-DF2": [-0.07, 1.82, -4.8, -1.5, 0.8], "r²SCAN+rVV10": [0.08, 2.07, -7.4, -3.7, -1.0], "optB88-vdW": [-0.06, 1.74, -3.9, -0.8, 1.4], "RPBE": [0.18, 1.68, -3.2, -0.2, 1.9], "bonds_at_the_saddle": "C–C 2.32 Å", "log10_prefactor": 14.5}, {"step": "2 H* → H2*", "times": "3", "values": "as above"}, {"step": "H2* → H2(g)", "times": "3", "values": "as above"}]}, "by_thermodynamics": {"about": "Each reactant's most favourable overall reaction by itself or with the film, whatever its rate, among the calculated solids and this network's gases, by rev-vdW-DF2's free energy at 300 °C.", "NbH3Cp2": {"reaction": "3 NbSi2(s) + NbH3Cp2(g) → 4 NbC(s) + 6 SiC(s) + 13/2 H2(g)", "electronic energy, and free energy at 200, 300 and 400 °C with each gas at 1 bar, in eV": {"rev-vdW-DF2": [-4.3, -8.29, -8.86, -9.45], "r²SCAN+rVV10": [-4.55, -8.54, -9.11, -9.7], "optB88-vdW": [-5.25, -9.25, -9.82, -10.4], "RPBE": [-0.96, -4.95, -5.52, -6.11]}, "agreement": "The functionals agree on the sign at 300 °C, where they differ by up to 4.30 eV, or 52% of its mean size."}, "SiH3Cl": {"reaction": "SiH3Cl(g) → 3/4 Si(s) + 1/4 SiCl4(g) + 3/2 H2(g)", "electronic energy, and free energy at 200, 300 and 400 °C with each gas at 1 bar, in eV": {"rev-vdW-DF2": [-0.21, -0.53, -0.59, -0.65], "r²SCAN+rVV10": [-0.18, -0.5, -0.56, -0.62], "optB88-vdW": [-0.17, -0.5, -0.56, -0.62], "RPBE": [-0.01, -0.33, -0.39, -0.45]}, "agreement": "The functionals agree on the sign at 300 °C, where they differ by up to 0.20 eV, or 38% of its mean size."}}, "decomposition_in_the_gas": {"method": "Single points in Gaussian bases in our DFT code, on PBE0-D3(BJ) structures, for the single steps that a search with the learned potential OrbMol-v2 found likeliest. Saddles have transition-state theory's rates, and bonds that break without one a ceiling, from rejoining at every collision. The rates are for 10 Pa of the vapour in 100 Pa of N2, and are forward ones alone, so less is lost where the products rejoin. Surfaces, chains and routes of several steps aren't counted, and can be far faster. Against 5 measured rates of silanes' and aluminium alkyls' eliminations at high pressure, the rates were off by a mean factor of 18.1 in ωB97M-V, 19.8 in PBE0-D3(BJ) and 86.0 in r²SCAN-D4. As free-energy barriers, in ωB97M-V, 8 differences between them of over 0.2 eV (0.68 on average) were 29% off, and 100% had the right sign. So ωB97M-V missed our pass mark (tenfold, with differences under 50% off and 85% right in sign). No transition metal's rate was checked, nor the slowing at low pressure. These rates aren't in the simulation.", "NbH3Cp2": {"fastest_at_400_°C": "NbH3Cp2 → NbHCp2 + H2", "doubts": ["Some of these results are doubtful; see the notes after them."], "log10 of a ceiling on the calculated channels' forward rate per second at 200, 300 and 400 °C": {"ωB97M-V": [6.1, 6.6, 6.7], "PBE0-D3(BJ)": [5.9, 6.5, 6.7], "r²SCAN-D4": [5.9, 6.5, 6.7], "ωB97M(2)": [5.7, 6.4, 6.7], "CCSD(T)": [5.7, 6.4, 6.7]}, "notes_on_the_results": {"doubts": ["The fastest channel, NbH3Cp2 → NbHCp2 + H2, needs a change of spin, so its real rate may be lower by many powers of ten."]}}, "SiH3Cl": {"fastest_at_400_°C": "SiH3Cl → SiHCl + H2", "log10 of the calculated channels' forward rate per second at 200, 300 and 400 °C": {"ωB97M-V": [-16.1, -11.2, -7.7], "PBE0-D3(BJ)": [-14.9, -10.2, -6.9], "r²SCAN-D4": [-14.4, -9.8, -6.6], "ωB97M(2)": [-17.2, -12.1, -8.5], "CCSD(T)": [-16.5, -11.5, -8.0]}}}}, "simulated_growth": {"about": "Simulated every 25 °C. Growth is the metal's atoms a nm² in the last cycle, and counts from 0.15. It's unlimited, as in chemical vapour deposition, if it's over 30 or if a dose of the precursor by itself still deposits over a quarter as much after 200 to 1,900 s of it, on the shared steps, which lack any traps or routes that this cycle's add. That deposit may then still be changing, by tenfold or more. What one reactant deposits otherwise is named at about that share, and etching is a net loss of the metal. Such rates assume an endless supply of gas. Self-limited growth needn't be saturated, since the cycle may clear the residues that stop a reactant by itself. A window is where growth is self-limited, the metal's share of the deposit is within 9 at.% of the film's, the precursor doesn't go on depositing with its residues, and no foreign solid is named. One is named only if it's favoured at the end of every dose (in unlimited growth, of the precursor's), among the elements and the incomplete set of compounds, nearly all binary, that were calculated. The face also has to hold over one atom a nm² of each of its foreign elements, even if only in whole ligands, so a solid may be favoured within a window too. Of several, the one that gains most for each of its atoms is named, though another may be more stable. Where the cycles swing, and no solid passes that test in all of them, one that passes it in over half of them is named. All four functionals put every checked deposition from a halide, a carbonyl or RuO4 too far uphill, by about half of its enthalpy's mean size, so a lack of growth, or etching, may be false even where they agree.", "doubt": "The precursor's carbon has no sink in the model's main runs, so any that stays shuts the face, and limits the growth by assumption. A lack of deposition by the precursor alone, or a window's upper end, is therefore no sign that it's stable. In the other limit, if its carbon can also become graphite with no barrier, which may be too easy, the precursor alone first goes on depositing at 625 °C in rev-vdW-DF2. Only bare C atoms and chains become graphite, so any other fragments can jam the face, and delay that by over 100 K. Near or below the simulated amounts of Nb(Cp)*, Si* and SiCl*, DFT's layers rebuild the face or react, so their saturation is unsure, and a real face may go on reacting.", "rev-vdW-DF2": {"outcomes": {"50 to 125 °C": "no growth of NbSi2", "150 to 650 °C": "no growth of NbSi2, with solid SiC favoured"}, "°C": [100, 150, 200, 250, 300, 350, 400], "Nb in a cycle": [0, 0, 0, 0, 0, 0, 0], "Si in a cycle": [0, 0, 0, 0, 0, 0, 0], "Nb from the precursor alone, with no sink for its carbon": [0, 0, 0, 0, 0, 0, 0], "Nb from the precursor alone, if its residues can form solids, and its carbon graphite, with no barrier": [0, 0, 0, 0, 0, 0, 0], "still_changing_in_the_last_cycle": "575 to 600 °C", "C left in broken ligands by its first dose": [13, 13, 13, 16, 20, 20, 18], "at_400_°C_where_the_cycles_give_no_growth": {"left_on_each_nm2": {"Si*": 16, "Nb(cyclo[CCHCHCHCH])*": 2.3, "CCC*": 2.1, "CCHCHC*": 0.096}, "most_limiting_step": "Nb(cyclo[CCHCHCHCH])* → Nb* + cyclo[CCHCHCHCH]*, in the dose and purge of SiH3Cl. Its barrier on the bare face is 2.76 eV. Made ten times faster both ways, it raises the growth a few cycles later from 3e-06 to 3e-05, the most of 26 tried that pile up no residue. Over the last 20 of 200 more cycles the mean growth is 3e-05 with that haste, and 3e-06 without. It makes a bare adatom, which real growth may not need."}}, "r²SCAN+rVV10": {"outcomes": {"50 to 175 °C": "no growth of NbSi2", "200 to 650 °C": "no growth of NbSi2, with solid SiC favoured"}, "°C": [100, 150, 200, 250, 300, 350, 400], "Nb in a cycle": [0, 0, 0, 0, 0, 0, 0], "Si in a cycle": [0, 0, 0, 0, 0, 0, 0], "Nb from the precursor alone, with no sink for its carbon": [0, 0, 0, 0, 0, 0, 0], "Nb from the precursor alone, if its residues can form solids, and its carbon graphite, with no barrier": [0, 0, 0, 0, 0, 0, 0], "still_changing_in_the_last_cycle": "600 to 625 °C", "C left in broken ligands by its first dose": [14, 13, 13, 13, 18, 23, 21], "at_400_°C_where_the_cycles_give_no_growth": {"left_on_each_nm2": {"Si*": 16, "Nb(cyclo[CCHCHCHCH])*": 2.6, "CCC*": 1.4, "cyclo[CCCHCHCH]*": 0.17}, "most_limiting_step": "Nb(cyclo[CCHCHCHCH])* → Nb* + cyclo[CCHCHCHCH]*, in the dose and purge of SiH3Cl. Its barrier on the bare face is 2.89 eV. Made ten times faster both ways, it raises the growth a few cycles later from 3.7e-07 to 3.7e-06, the most of 37 tried that pile up no residue. Over the last 20 of 200 more cycles the mean growth is 3.7e-06 with that haste, and 3.7e-07 without. It makes a bare adatom, which real growth may not need."}}, "optB88-vdW": {"outcomes": {"50 to 125 °C": "no growth of NbSi2", "150 to 650 °C": "no growth of NbSi2, with solid SiC favoured"}, "°C": [100, 150, 200, 250, 300, 350, 400], "Nb in a cycle": [0, 0, 0, 0, 0, 0, 0], "Si in a cycle": [0, 0, 0, 0, 0, 0, 0], "Nb from the precursor alone, with no sink for its carbon": [0, 0, 0, 0, 0, 0, 0], "Nb from the precursor alone, if its residues can form solids, and its carbon graphite, with no barrier": [0, 0, 0, 0, 0, 0, 0], "still_changing_in_the_last_cycle": "550 to 575 °C", "C left in broken ligands by its first dose": [13, 12, 11, 10, 14, 17, 16], "at_400_°C_where_the_cycles_give_no_growth": {"left_on_each_nm2": {"Si*": 16, "CCC*": 2.3, "Nb(cyclo[CCHCHCHCH])*": 2.2}, "most_limiting_step": "The face is still slowly filling with C, of which the doses remove less than they bring."}}, "RPBE": {"outcomes": {"50 to 500 °C": "no growth of NbSi2", "525 to 650 °C": "no growth of NbSi2, with solid SiC favoured"}, "°C": [100, 150, 200, 250, 300, 350, 400], "Nb in a cycle": [0, 0, 0, 0, 0, 0, 0], "Si in a cycle": [0, 0, 0, 0, 0, 0, 0], "Nb from the precursor alone, with no sink for its carbon": [0, 0, 0, 0, 0, 0, 0], "Nb from the precursor alone, if its residues can form solids, and its carbon graphite, with no barrier": [0, 0, 0, 0, 0, 0, 0], "C left in broken ligands by its first dose": [0, 0, 0, 0, 0, 0, 0], "at_400_°C_where_the_cycles_give_no_growth": {"left_on_each_nm2": {"Si*": 16}}}, "rev-vdW-DF2, if every adsorbate crowds every other": {"50 to 150 °C": "no growth of NbSi2", "175 to 575 °C": "no growth of NbSi2, with solid SiC favoured", "600 to 650 °C": "no growth of NbSi2"}, "rev-vdW-DF2, if a metal atom can join or leave the film with one halogen, as at a kink": {"50 to 125 °C": "no growth of NbSi2", "150 to 650 °C": "no growth of NbSi2, with solid SiC favoured"}}, "one_simulated_cycle": {"about": "Cycle 100 of rev-vdW-DF2's simulation at 400 °C, on each nm². Only the largest amounts are given.", "doses": [{"dose": "NbH3Cp2", "gases_given_off_less_taken_up": {}, "left_after_its_purge": {"Si*": 16, "Nb(cyclo[CCHCHCHCH])*": 2.3, "CCC*": 2.1, "CCHCHC*": 0.096}, "change_in_solids": {}}, {"dose": "SiH3Cl", "gases_given_off_less_taken_up": {}, "left_after_its_purge": {"Si*": 16, "Nb(cyclo[CCHCHCHCH])*": 2.3, "CCC*": 2.1, "CCHCHC*": 0.096}, "change_in_solids": {}}]}, "simulated_window_up_to_400_°C": {"rev-vdW-DF2": "none", "r²SCAN+rVV10": "none", "optB88-vdW": "none", "RPBE": "none", "agreement": "No functional has one.", "rev-vdW-DF2, if every adsorbate crowds every other": "none", "rev-vdW-DF2, if a metal atom can join or leave the film with one halogen, as at a kink": "none"}}